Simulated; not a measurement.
{"material": "NiSi₂ on CdTe(001)", "family": "semiconductors under one contact", "design": {"semiconductor": "CdTe", "face": "(001)", "contact": "NiSi2"}, "name": "NiSi₂ on CdTe(001)", "semiconductor": "CdTe", "semiconductor_face": "(001)", "contact": "NiSi2", "contact_structure": "fluorite type", "contact_space_group": "Fm-3m", "spin": "none, so any magnetic order is left out", "terminating_element": null, "segregated_element": null, "method": "Periodic cells of alternating semiconductor and contact, each with two interfaces and its own orientation of the contact, which takes the strain. The learned potential PET-MAD chose each cell's endings and arrangement. Our DFT code then relaxed all but the semiconductor's middle in r²SCAN (PAW, 480 eV). A barrier joins r²SCAN's Fermi level to the bulk's HSE06 band edges through the electrostatic potential in that middle, with spin–orbit coupling in the valence edge. It and the interface energy are means of the cell's two interfaces. The interface energy is against the bulk semiconductor and the strained contact, whose strain energy is the learned potential's, at the chemical potentials given, which are in the middle of any range that is left free, and against the pure element for any added atoms. That with no reservoir has each cell at the potentials that favour it least, of those that the two crystals allow. A relaxation has settled once its forces are under 0.12 eV/Å and the next step promises under 0.03 eV, or once they are under 0.35 eV/Å and two steps have gained under 0.03 eV.", "check_against_measurements": {"summary": "The calculated electron barriers were compared with 84 published values, for cleanly laid metals and a few silicides on 16 semiconductors, and their difference between two semiconductors under one contact was 0.42 eV off (root mean square), or 0.38 eV without two partly finished cases. Diamond, SiC, GaN and ZnO were then set aside, as their barriers had been 0.6 to 1.2 eV off in separate checks of changing the contact, and on the other eleven it was 0.30 eV off, against 0.58 eV for predicting none, with barriers that were 0.16 eV too low on average, and nearly 0.4 eV on ZnS, ZnTe and CdTe. The difference between two contacts on one III–V crystal was worse than predicting none, and so was that between two nitrides or other such compounds on Si or Ge. On Ge, counting a later comparison, six of the seven contacts that were calculated under 0.35 eV measure 0.49 to 0.60. The ordered alloys, InAs, GaSb, AlSb, AlP, BP, BAs, BeTe, CdSe, the polar faces of CdS, compound contacts on any of these but Si and Ge, hole barriers, interface energies and the effect of changing the face are unchecked.", "properties": {"electron barrier": {"bar": "missed, with an error in a change of 0.42 eV, against a bar of 0.40 and 1.50 for predicting no change, once two partly finished cases are counted", "least_change_taken_as_resolved": "0.45 eV"}}, "failed": {"a barrier's change between two contacts on one III–V crystal": "an error in a change of 0.22 eV, against a bar of 0.40 and 0.17 for predicting no change", "a barrier's change between two nitrides or other such compounds on Si or Ge": "an error in a change of 0.36 eV, against a bar of 0.40 and 0.26 for predicting no change"}}, "notes": ["with one cell, the barrier is that of the arrangement found, and another search could give a different one", "every interface is clean and at 0 K; the search lets the outer 3 to 4 Å of each crystal mix, which for a reactive metal can take up most or all of the contact, as that may be only 11 Å thick", "the search is short and can miss the lowest arrangement, and the barriers have no image lowering or band bending", "the k-mesh is shifted to leave out the zone's centre, so states at a band's very edge aren't sampled; a negative barrier means that the Fermi level lies in the band, and its size is rough", "VASP supplied the band edges' small steps from the k-mesh to the true extrema, and the spin–orbit shift"], "electron_barrier_eV": 0.55, "hole_barrier_eV": 0.69, "hse06_band_gap_eV": 1.24, "interface_energy_J_per_m2": 1.07, "interface_energy_with_no_reservoir_J_per_m2": 1.2, "values_are": "means over the cells", "cells_without_a_result": 0, "barrier_standard_error_eV": 0.16, "barrier_standard_error_is": "from the difference between a cell's two interfaces", "chemical_potentials_against_the_elements_eV": {"Cd": -0.57, "Te": -0.57, "Ni": -0.53, "Si": -0.26}, "cells": [{"contact_face": "(111)", "contact_strains_percent": [3.4, -0.5], "area_angstrom2": 64.6, "formula": "Cd25Ni25Si48Te24", "electron_barrier_eV": 0.55, "hole_barrier_eV": 0.69, "interface_energy_J_per_m2": 1.07, "rough_electron_barriers_at_the_semiconductors_upper_and_lower_faces_from_the_field_in_its_middle_eV": [0.39, 0.71], "k_mesh": [4, 4, 1], "largest_force_eV_per_angstrom": 0.052, "relaxation_settled": true, "thickest_mixed_layer_angstrom": 0.0, "contact_atoms": 73, "contact_atoms_over_3.6_angstrom_from_the_semiconductors": 50, "structure_from_the_learned_potential": {"lattice_angstrom": [[4.639, 4.639, 0.0], [-9.278, 4.639, 0.0], [3.172, -2.91, 41.956]], "species": ["Si", "Si", "Si", "Si", "Si", "Si", "Si", "Si", "Si", "Si", "Ni", "Ni", "Ni", "Ni", "Ni", "Si", "Si", "Si", "Si", "Cd", "Te", "Te", "Cd", "Te", "Cd", "Cd", "Te", "Te", "Te", "Cd", "Cd", "Cd", "Te", "Te", "Te", "Cd", "Cd", "Cd", "Te", "Te", "Te", "Cd", "Cd", "Cd", "Te", "Te", "Te", "Cd", "Cd", "Cd", "Te", "Te", "Te", "Cd", "Cd", "Cd", "Te", "Te", "Te", "Cd", "Cd", "Cd", "Te", "Te", "Te", "Cd", "Cd", "Cd", "Si", "Si", "Si", "Si", "Ni", "Ni", "Ni", "Ni", "Ni", "Si", "Si", "Si", "Si", "Si", "Si", "Si", "Si", "Si", "Si", "Ni", "Ni", "Ni", "Ni", "Ni", "Si", "Si", "Si", "Si", "Si", "Si", "Si", "Si", "Si", "Si", "Ni", "Ni", "Ni", "Ni", "Ni", "Si", "Si", "Si", "Si", "Si", "Si", "Si", "Si", "Si", "Si", "Ni", "Ni", "Ni", "Ni", "Ni"], "cartesian_positions_angstrom": [[-5.451, 4.229, -16.551], [-2.683, 1.436, -16.536], [1.015, 2.366, -16.509], [-4.545, 7.941, -16.494], [-1.752, 5.128, -16.411], [-6.115, 6.34, -14.937], [-3.302, 3.556, -14.889], [-2.378, 7.293, -14.84], [-0.561, 0.805, -14.863], [0.339, 4.435, -14.802], [1.892, 6.009, -14.334], [-5.459, 4.231, -14.324], [1.072, 2.307, -14.267], [-4.55, 7.908, -14.221], [-1.79, 5.172, -14.12], [-3.984, 5.794, -13.519], [2.569, 3.87, -13.492], [-0.148, 6.75, -13.438], [-7.627, 4.832, -13.442], [-1.024, 2.753, -12.756], [-2.316, 4.915, -11.427], [2.547, 4.995, -11.172], [-4.792, 3.234, -11.042], [-6.871, 5.188, -11.036], [0.111, 4.543, -9.606], [-4.463, 9.039, -9.487], [-4.66, 2.367, -8.273], [0.011, 2.243, -8.054], [-4.619, 6.592, -8.268], [-2.384, 2.336, -6.541], [-2.402, 6.967, -6.593], [2.478, 2.332, -6.552], [-2.32, 4.639, -4.92], [-6.959, 4.639, -4.92], [2.32, 4.639, -4.92], [0.0, 0.0, -3.28], [0.0, 4.639, -3.28], [-4.639, 4.639, -3.28], [0.0, 2.32, -1.64], [0.0, 6.959, -1.64], [-4.639, 6.959, -1.64], [-2.32, 6.959, 0.0], [2.32, 2.32, 0.0], [-2.32, 2.32, 0.0], [-6.959, 4.639, 1.64], [2.32, 4.639, 1.64], [-2.32, 4.639, 1.64], [0.0, 4.639, 3.28], [-4.639, 4.639, 3.28], [0.0, 0.0, 3.28], [0.0, 6.959, 4.92], [-4.639, 6.959, 4.92], [0.0, 2.32, 4.92], [2.332, 2.336, 6.566], [-2.323, 2.282, 6.53], [-2.322, 6.951, 6.569], [-2.222, 4.587, 8.166], [-7.025, 4.653, 8.199], [2.235, 4.653, 8.226], [-4.593, 4.565, 9.65], [-0.104, 0.259, 9.852], [-0.018, 4.499, 10.002], [-4.604, 6.988, 11.104], [-0.004, 6.951, 11.441], [-0.044, 2.325, 11.81], [-2.477, 7.286, 12.844], [-6.7, 6.563, 12.851], [0.26, 6.48, 14.19], [-7.345, 4.654, 14.731], [-0.8, 2.806, 14.77], [2.893, 3.777, 14.792], [-3.574, 5.534, 14.804], [-5.752, 6.204, 15.5], [-2.116, 7.172, 15.534], [-0.185, 0.654, 15.57], [-2.884, 3.478, 15.575], [0.77, 4.282, 15.588], [-5.116, 4.039, 16.15], [-1.352, 5.047, 16.172], [-2.348, 1.286, 16.18], [-4.236, 7.781, 16.207], [1.39, 2.191, 16.229], [-2.033, 7.129, 17.786], [-5.753, 6.19, 17.785], [-2.955, 3.428, 17.804], [0.734, 4.368, 17.824], [-0.201, 0.649, 17.826], [1.38, 2.195, 18.584], [-4.203, 7.762, 18.562], [-1.413, 4.997, 18.59], [-2.34, 1.275, 18.597], [-5.125, 4.054, 18.559], [-3.561, 5.615, 19.3], [0.157, 6.552, 19.308], [2.933, 3.765, 19.316], [-7.272, 4.681, 19.302], [-0.776, 2.843, 19.307], [1.378, 2.199, 20.89], [-4.195, 7.766, 20.879], [-1.415, 4.987, 20.892], [-2.335, 1.272, 20.901], [-5.123, 4.051, 20.877], [-0.772, 2.838, 21.634], [2.936, 3.762, 21.649], [-3.574, 5.62, 21.634], [0.151, 6.54, 21.642], [-7.27, 4.683, 21.632], [-5.717, 6.248, 22.392], [-2.001, 7.172, 22.374], [0.788, 4.39, 22.403], [-0.139, 0.686, 22.384], [-2.927, 3.469, 22.366], [-0.773, 2.838, 23.96], [2.937, 3.755, 23.975], [-3.578, 5.616, 23.962], [0.149, 6.533, 23.966], [-7.268, 4.68, 23.96], [-2.932, 3.472, 24.665], [0.793, 4.377, 24.738], [-5.728, 6.253, 24.72], [-2.001, 7.166, 24.685], [-0.131, 0.69, 24.694]]}, "structure_relaxed_in_r2scan": {"lattice_angstrom": [[4.639, 4.639, 0.0], [-9.278, 4.639, 0.0], [3.247, -2.831, 41.969]], "species": ["Si", "Si", "Si", "Si", "Si", "Si", "Si", "Si", "Si", "Si", "Ni", "Ni", "Ni", "Ni", "Ni", "Si", "Si", "Si", "Si", "Cd", "Te", "Te", "Cd", "Te", "Cd", "Cd", "Te", "Te", "Te", "Cd", "Cd", "Cd", "Te", "Te", "Te", "Cd", "Cd", "Cd", "Te", "Te", "Te", "Cd", "Cd", "Cd", "Te", "Te", "Te", "Cd", "Cd", "Cd", "Te", "Te", "Te", "Cd", "Cd", "Cd", "Te", "Te", "Te", "Cd", "Cd", "Cd", "Te", "Te", "Te", "Cd", "Cd", "Cd", "Si", "Si", "Si", "Si", "Ni", "Ni", "Ni", "Ni", "Ni", "Si", "Si", "Si", "Si", "Si", "Si", "Si", "Si", "Si", "Si", "Ni", "Ni", "Ni", "Ni", "Ni", "Si", "Si", "Si", "Si", "Si", "Si", "Si", "Si", "Si", "Si", "Ni", "Ni", "Ni", "Ni", "Ni", "Si", "Si", "Si", "Si", "Si", "Si", "Si", "Si", "Si", "Si", "Ni", "Ni", "Ni", "Ni", "Ni"], "cartesian_positions_angstrom": [[-5.486, 4.196, -16.536], [-2.704, 1.42, -16.518], [0.984, 2.33, -16.494], [-4.574, 7.892, -16.476], [-1.77, 5.098, -16.395], [-6.124, 6.34, -14.938], [-3.312, 3.568, -14.915], [-2.382, 7.299, -14.84], [-0.547, 0.775, -14.876], [0.356, 4.448, -14.813], [1.907, 6.036, -14.316], [-5.457, 4.235, -14.316], [1.057, 2.319, -14.262], [-4.551, 7.91, -14.227], [-1.767, 5.174, -14.12], [-3.972, 5.795, -13.517], [2.561, 3.884, -13.483], [-0.146, 6.762, -13.441], [-7.628, 4.832, -13.455], [-1.014, 2.763, -12.708], [-2.344, 5.005, -11.438], [2.559, 5.004, -11.167], [-4.782, 3.24, -11.046], [-6.874, 5.192, -11.052], [0.132, 4.547, -9.571], [-4.444, 9.005, -9.512], [-4.652, 2.377, -8.27], [0.019, 2.224, -8.067], [-4.606, 6.582, -8.251], [-2.368, 2.335, -6.545], [-2.394, 6.97, -6.588], [2.479, 2.334, -6.557], [-2.32, 4.639, -4.92], [-6.959, 4.639, -4.92], [2.32, 4.639, -4.92], [0.0, 0.0, -3.28], [0.0, 4.639, -3.28], [-4.639, 4.639, -3.28], [0.0, 2.32, -1.64], [0.0, 6.959, -1.64], [-4.639, 6.959, -1.64], [-2.32, 6.959, 0.0], [2.32, 2.32, 0.0], [-2.32, 2.32, 0.0], [-6.959, 4.639, 1.64], [2.32, 4.639, 1.64], [-2.32, 4.639, 1.64], [0.0, 4.639, 3.28], [-4.639, 4.639, 3.28], [0.0, 0.0, 3.28], [0.0, 6.959, 4.92], [-4.639, 6.959, 4.92], [0.0, 2.32, 4.92], [2.33, 2.332, 6.563], [-2.326, 2.28, 6.533], [-2.325, 6.957, 6.567], [-2.226, 4.588, 8.165], [-7.036, 4.656, 8.207], [2.236, 4.647, 8.23], [-4.599, 4.566, 9.64], [-0.109, 0.252, 9.86], [-0.02, 4.506, 10.001], [-4.634, 6.975, 11.124], [-0.016, 6.958, 11.423], [-0.09, 2.329, 11.824], [-2.483, 7.274, 12.841], [-6.744, 6.497, 12.853], [0.26, 6.42, 14.168], [-7.33, 4.624, 14.741], [-0.812, 2.764, 14.745], [2.878, 3.759, 14.817], [-3.564, 5.488, 14.783], [-5.772, 6.202, 15.489], [-2.125, 7.136, 15.52], [-0.198, 0.635, 15.556], [-2.91, 3.44, 15.558], [0.744, 4.262, 15.576], [-5.144, 4.044, 16.148], [-1.378, 5.017, 16.184], [-2.355, 1.262, 16.19], [-4.253, 7.776, 16.207], [1.365, 2.172, 16.24], [-2.04, 7.111, 17.763], [-5.76, 6.19, 17.763], [-2.965, 3.403, 17.777], [0.725, 4.349, 17.802], [-0.195, 0.634, 17.805], [1.381, 2.19, 18.585], [-4.201, 7.759, 18.56], [-1.433, 4.988, 18.582], [-2.343, 1.259, 18.593], [-5.138, 4.049, 18.542], [-3.577, 5.612, 19.306], [0.144, 6.546, 19.312], [2.93, 3.758, 19.33], [-7.278, 4.684, 19.314], [-0.782, 2.832, 19.313], [1.394, 2.2, 20.884], [-4.187, 7.771, 20.873], [-1.409, 4.992, 20.886], [-2.323, 1.278, 20.903], [-5.112, 4.051, 20.865], [-0.756, 2.85, 21.631], [2.948, 3.772, 21.659], [-3.571, 5.626, 21.636], [0.162, 6.545, 21.647], [-7.252, 4.684, 21.636], [-5.706, 6.264, 22.407], [-1.99, 7.178, 22.386], [0.8, 4.405, 22.421], [-0.124, 0.706, 22.387], [-2.913, 3.482, 22.372], [-0.74, 2.877, 23.956], [2.982, 3.796, 23.981], [-3.533, 5.645, 23.963], [0.188, 6.556, 23.975], [-7.218, 4.712, 23.962], [-2.896, 3.502, 24.664], [0.834, 4.399, 24.754], [-5.676, 6.297, 24.738], [-1.96, 7.191, 24.694], [-0.082, 0.74, 24.684]]}}], "notes_on_the_results": {"notes": ["the search could add or remove atoms at the chemical potentials given, as if from a reservoir, and the interface energy includes what that gained; had the two crystals been their only source, with pure elements left over, the same cells would give 1.20 J/m², or less if those elements reacted in turn", "the calculated gap is 0.2 to 0.4 eV narrower than the measured one"]}, "run_times": ["structure search with the learned potential PET-MAD (122 atoms): 944 s on 16 vCPUs (AMD EPYC).", "r²SCAN relaxation in our DFT code (122 atoms): 150 s on 16 vCPUs (AMD EPYC).", "r²SCAN single point in our DFT code (122 atoms): 920 s on 16 vCPUs (AMD EPYC)."]}